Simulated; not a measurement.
{"series": "On the (10-14) face of a dichloride of the CdCl₂ type, a metal atom takes 1 NH₂ in exchange for the surface's halide", "what_changes": "the compound", "about": "These values are gathered from the members' own records, and the series may have further members that aren't given here. A pair of members is compared in the methods that have both. The methods disagree on it if two put it in opposite orders, each by more than any stated margin, and it's otherwise too close to tell if one is within that margin. Signs are counted likewise. A percentage is null where the mean size is within the margin. Agreement between methods doesn't show that they're right.", "quantities": [{"quantity": "the energy to take up the last ligand from its acid, in eV", "methods_and_checks": ["A model of a step in thermal atomic layer etching. Materials and reagents are varied systematically, so this pair needn't be a known or workable etch. Each value is the energy of its equation's right side less the left, so a large positive one is a very unfavourable step. What isn't in square brackets is a gas. Each gas is the one written molecule, though some would condense or form dimers, as those of Al and Ga do strongly. Plane-wave PAW DFT, with no zero-point terms. Learned potentials proposed the structures, r²SCAN+rVV10 converged them, and any other method is a single point on those. RPBE has no dispersion term, so can put a state that dispersion binds, as it does a large adsorbed molecule, far too high. This sort missed our check against the temperatures at which chlorosilanes and TiCl₄ begin to etch fluoride powders, which tests only an order. Over 17 cases, the energy of an atom's whole removal from one flat face in r²SCAN+rVV10 put 28 of 38 like pairs (74%) in the measured order, where the mark was 75% and chance gives 50%. Those cases rest on seven slabs, and no other ligand or sort of surface was tested. With two or more ligands on the atom, one search alone can miss a far lower form. "], "members": [{"member": "MgCl₂", "note": "[surface] + NH₃ → [Mg with 1 NH₂] + HCl.", "r²SCAN+rVV10": 1.0, "HSE06-D3(BJ)": 1.01, "rev-vdW-DF2": 0.91, "RPBE": 0.91, "ωB97M-V": 0.97}, {"member": "MnCl₂", "note": "[surface] + NH₃ → [Mn with 1 NH₂] + HCl.", "r²SCAN+rVV10": 0.98, "HSE06-D3(BJ)": 1.0, "rev-vdW-DF2": 0.89, "RPBE": 0.89, "ωB97M-V": 0.97}, {"member": "NiCl₂", "note": "[surface] + NH₃ → [Ni with 1 NH₂] + HCl. rev-vdW-DF2 is less sure here.", "r²SCAN+rVV10": 0.73, "HSE06-D3(BJ)": 0.73, "rev-vdW-DF2": 0.68, "RPBE": 0.65, "ωB97M-V": 0.68}], "agreement": {"margin": 0.03, "all methods but RPBE": {"on_each_member's_sign": {"agree": 3, "disagree": 0}, "on_each_pair's_order": {"agree": 2, "disagree": 0, "too_close_to_tell": 1}}, "all methods": {"on_each_member's_sign": {"agree": 3, "disagree": 0}, "on_each_pair's_order": {"agree": 2, "disagree": 0, "too_close_to_tell": 1}}, "HSE06-D3(BJ) against r²SCAN+rVV10": {"on_each_member's_sign": {"agree": 3, "disagree": 0}, "on_each_pair's_order": {"agree": 2, "disagree": 0, "too_close_to_tell": 1}, "mean_difference": 0.01, "mean_absolute_difference_as_percent_of_the_mean_size": 1.1, "mean_absolute_difference_in_changes_between_members_as_percent_of_their_mean_size": 7.4}, "rev-vdW-DF2 against r²SCAN+rVV10": {"on_each_member's_sign": {"agree": 3, "disagree": 0}, "on_each_pair's_order": {"agree": 2, "disagree": 0, "too_close_to_tell": 1}, "mean_difference": -0.0767, "mean_absolute_difference_as_percent_of_the_mean_size": 8.5, "mean_absolute_difference_in_changes_between_members_as_percent_of_their_mean_size": 14.8}, "ωB97M-V against r²SCAN+rVV10": {"on_each_member's_sign": {"agree": 3, "disagree": 0}, "on_each_pair's_order": {"agree": 2, "disagree": 0, "too_close_to_tell": 1}, "mean_difference": -0.03, "mean_absolute_difference_as_percent_of_the_mean_size": 3.3, "mean_absolute_difference_in_changes_between_members_as_percent_of_their_mean_size": 14.8}, "RPBE against r²SCAN+rVV10": {"on_each_member's_sign": {"agree": 3, "disagree": 0}, "on_each_pair's_order": {"agree": 2, "disagree": 0, "too_close_to_tell": 1}, "mean_difference": -0.0867, "mean_absolute_difference_as_percent_of_the_mean_size": 9.6, "mean_absolute_difference_in_changes_between_members_as_percent_of_their_mean_size": 3.7}}}, {"quantity": "the energy for the atom to leave with its ligands, in eV", "methods_and_checks": ["A model of a step in thermal atomic layer etching. Materials and reagents are varied systematically, so this pair needn't be a known or workable etch. Each value is the energy of its equation's right side less the left, so a large positive one is a very unfavourable step. What isn't in square brackets is a gas. Each gas is the one written molecule, though some would condense or form dimers, as those of Al and Ga do strongly. Plane-wave PAW DFT, with no zero-point terms. Learned potentials proposed the structures, r²SCAN+rVV10 converged them, and any other method is a single point on those. RPBE has no dispersion term, so can put a state that dispersion binds, as it does a large adsorbed molecule, far too high. This sort missed our check against the temperatures at which chlorosilanes and TiCl₄ begin to etch fluoride powders, which tests only an order. Over 17 cases, the energy of an atom's whole removal from one flat face in r²SCAN+rVV10 put 28 of 38 like pairs (74%) in the measured order, where the mark was 75% and chance gives 50%. Those cases rest on seven slabs, and no other ligand or sort of surface was tested. With two or more ligands on the atom, one search alone can miss a far lower form. "], "members": [{"member": "MgCl₂", "note": "[Mg with 1 NH₂] → [vacancy] + MgCl(NH₂).", "r²SCAN+rVV10": 3.89, "HSE06-D3(BJ)": 3.97, "rev-vdW-DF2": 3.57, "RPBE": 2.52, "ωB97M-V": 3.89}, {"member": "MnCl₂", "note": "[Mn with 1 NH₂] → [vacancy] + MnCl(NH₂).", "r²SCAN+rVV10": 3.16, "HSE06-D3(BJ)": 3.36, "rev-vdW-DF2": 2.63, "RPBE": 1.44, "ωB97M-V": 3.46}, {"member": "NiCl₂", "note": "[Ni with 1 NH₂] → [vacancy] + NiCl(NH₂). rev-vdW-DF2 is less sure here.", "r²SCAN+rVV10": 3.65, "HSE06-D3(BJ)": 3.55, "rev-vdW-DF2": 2.96, "RPBE": 1.65, "ωB97M-V": 3.77}], "agreement": {"margin": 0.03, "all methods but RPBE": {"on_each_member's_sign": {"agree": 3, "disagree": 0}, "on_each_pair's_order": {"agree": 3, "disagree": 0}}, "all methods": {"on_each_member's_sign": {"agree": 3, "disagree": 0}, "on_each_pair's_order": {"agree": 3, "disagree": 0}}, "HSE06-D3(BJ) against r²SCAN+rVV10": {"on_each_member's_sign": {"agree": 3, "disagree": 0}, "on_each_pair's_order": {"agree": 3, "disagree": 0}, "mean_difference": 0.06, "mean_absolute_difference_as_percent_of_the_mean_size": 3.6, "mean_absolute_difference_in_changes_between_members_as_percent_of_their_mean_size": 41.1}, "rev-vdW-DF2 against r²SCAN+rVV10": {"on_each_member's_sign": {"agree": 3, "disagree": 0}, "on_each_pair's_order": {"agree": 3, "disagree": 0}, "mean_difference": -0.513, "mean_absolute_difference_as_percent_of_the_mean_size": 14.4, "mean_absolute_difference_in_changes_between_members_as_percent_of_their_mean_size": 50.7}, "ωB97M-V against r²SCAN+rVV10": {"on_each_member's_sign": {"agree": 3, "disagree": 0}, "on_each_pair's_order": {"agree": 3, "disagree": 0}, "mean_difference": 0.14, "mean_absolute_difference_as_percent_of_the_mean_size": 3.9, "mean_absolute_difference_in_changes_between_members_as_percent_of_their_mean_size": 41.1}, "RPBE against r²SCAN+rVV10": {"on_each_member's_sign": {"agree": 3, "disagree": 0}, "on_each_pair's_order": {"agree": 3, "disagree": 0}, "mean_difference": -1.7, "mean_absolute_difference_as_percent_of_the_mean_size": 47.6, "mean_absolute_difference_in_changes_between_members_as_percent_of_their_mean_size": 86.3}}}, {"quantity": "the energy of the whole removal from this site, in eV", "methods_and_checks": ["A model of a step in thermal atomic layer etching. Materials and reagents are varied systematically, so this pair needn't be a known or workable etch. Each value is the energy of its equation's right side less the left, so a large positive one is a very unfavourable step. What isn't in square brackets is a gas. Each gas is the one written molecule, though some would condense or form dimers, as those of Al and Ga do strongly. Plane-wave PAW DFT, with no zero-point terms. Learned potentials proposed the structures, r²SCAN+rVV10 converged them, and any other method is a single point on those. RPBE has no dispersion term, so can put a state that dispersion binds, as it does a large adsorbed molecule, far too high. This sort missed our check against the temperatures at which chlorosilanes and TiCl₄ begin to etch fluoride powders, which tests only an order. Over 17 cases, the energy of an atom's whole removal from one flat face in r²SCAN+rVV10 put 28 of 38 like pairs (74%) in the measured order, where the mark was 75% and chance gives 50%. Those cases rest on seven slabs, and no other ligand or sort of surface was tested. With two or more ligands on the atom, one search alone can miss a far lower form. "], "members": [{"member": "MgCl₂", "note": "[surface] + NH₃ → [vacancy] + MgCl(NH₂) + HCl.", "r²SCAN+rVV10": 4.9, "HSE06-D3(BJ)": 4.99, "rev-vdW-DF2": 4.48, "RPBE": 3.44, "ωB97M-V": 4.86}, {"member": "MnCl₂", "note": "[surface] + NH₃ → [vacancy] + MnCl(NH₂) + HCl.", "r²SCAN+rVV10": 4.14, "HSE06-D3(BJ)": 4.36, "rev-vdW-DF2": 3.52, "RPBE": 2.33, "ωB97M-V": 4.43}, {"member": "NiCl₂", "note": "[surface] + NH₃ → [vacancy] + NiCl(NH₂) + HCl. rev-vdW-DF2 is less sure here.", "r²SCAN+rVV10": 4.38, "HSE06-D3(BJ)": 4.29, "rev-vdW-DF2": 3.64, "RPBE": 2.3, "ωB97M-V": 4.44}], "agreement": {"margin": 0.03, "all methods but RPBE": {"on_each_member's_sign": {"agree": 3, "disagree": 0}, "on_each_pair's_order": {"agree": 2, "disagree": 1}}, "all methods": {"on_each_member's_sign": {"agree": 3, "disagree": 0}, "on_each_pair's_order": {"agree": 2, "disagree": 1}}, "HSE06-D3(BJ) against r²SCAN+rVV10": {"on_each_member's_sign": {"agree": 3, "disagree": 0}, "on_each_pair's_order": {"agree": 2, "disagree": 1}, "mean_difference": 0.0733, "mean_absolute_difference_as_percent_of_the_mean_size": 3.0, "mean_absolute_difference_in_changes_between_members_as_percent_of_their_mean_size": 40.8}, "rev-vdW-DF2 against r²SCAN+rVV10": {"on_each_member's_sign": {"agree": 3, "disagree": 0}, "on_each_pair's_order": {"agree": 3, "disagree": 0}, "mean_difference": -0.593, "mean_absolute_difference_as_percent_of_the_mean_size": 13.3, "mean_absolute_difference_in_changes_between_members_as_percent_of_their_mean_size": 42.1}, "ωB97M-V against r²SCAN+rVV10": {"on_each_member's_sign": {"agree": 3, "disagree": 0}, "on_each_pair's_order": {"agree": 2, "disagree": 0, "too_close_to_tell": 1}, "mean_difference": 0.103, "mean_absolute_difference_as_percent_of_the_mean_size": 2.9, "mean_absolute_difference_in_changes_between_members_as_percent_of_their_mean_size": 43.4}, "RPBE against r²SCAN+rVV10": {"on_each_member's_sign": {"agree": 3, "disagree": 0}, "on_each_pair's_order": {"agree": 2, "disagree": 0, "too_close_to_tell": 1}, "mean_difference": -1.78, "mean_absolute_difference_as_percent_of_the_mean_size": 39.9, "mean_absolute_difference_in_changes_between_members_as_percent_of_their_mean_size": 81.6}}}, {"quantity": "the energy of the whole removal from the bulk crystal, in eV", "methods_and_checks": ["A model of a step in thermal atomic layer etching. Materials and reagents are varied systematically, so this pair needn't be a known or workable etch. Each value is the energy of its equation's right side less the left, so a large positive one is a very unfavourable step. What isn't in square brackets is a gas. Each gas is the one written molecule, though some would condense or form dimers, as those of Al and Ga do strongly. Plane-wave PAW DFT, with no zero-point terms. Learned potentials proposed the structures, r²SCAN+rVV10 converged them, and any other method is a single point on those. RPBE has no dispersion term, so can put a state that dispersion binds, as it does a large adsorbed molecule, far too high. This sort missed our check against the temperatures at which chlorosilanes and TiCl₄ begin to etch fluoride powders, which tests only an order. Over 17 cases, the energy of an atom's whole removal from one flat face in r²SCAN+rVV10 put 28 of 38 like pairs (74%) in the measured order, where the mark was 75% and chance gives 50%. Those cases rest on seven slabs, and no other ligand or sort of surface was tested. With two or more ligands on the atom, one search alone can miss a far lower form. "], "members": [{"member": "MgCl₂", "note": "[Mg's share of the crystal] + NH₃ → MgCl(NH₂) + HCl.", "r²SCAN+rVV10": 4.22, "HSE06-D3(BJ)": 4.29, "rev-vdW-DF2": 3.83, "RPBE": 2.98, "ωB97M-V": 4.17}, {"member": "MnCl₂", "note": "[Mn's share of the crystal] + NH₃ → MnCl(NH₂) + HCl.", "r²SCAN+rVV10": 3.62, "HSE06-D3(BJ)": 3.76, "rev-vdW-DF2": 3.1, "RPBE": 2.12, "ωB97M-V": 3.81}, {"member": "NiCl₂", "note": "[Ni's share of the crystal] + NH₃ → NiCl(NH₂) + HCl.", "r²SCAN+rVV10": 3.57, "HSE06-D3(BJ)": 3.54, "rev-vdW-DF2": 2.92, "RPBE": 1.8, "ωB97M-V": 3.6}], "agreement": {"margin": 0.03, "all methods but RPBE": {"on_each_member's_sign": {"agree": 3, "disagree": 0}, "on_each_pair's_order": {"agree": 3, "disagree": 0}}, "all methods": {"on_each_member's_sign": {"agree": 3, "disagree": 0}, "on_each_pair's_order": {"agree": 3, "disagree": 0}}, "HSE06-D3(BJ) against r²SCAN+rVV10": {"on_each_member's_sign": {"agree": 3, "disagree": 0}, "on_each_pair's_order": {"agree": 3, "disagree": 0}, "mean_difference": 0.06, "mean_absolute_difference_as_percent_of_the_mean_size": 2.1, "mean_absolute_difference_in_changes_between_members_as_percent_of_their_mean_size": 26.2}, "rev-vdW-DF2 against r²SCAN+rVV10": {"on_each_member's_sign": {"agree": 3, "disagree": 0}, "on_each_pair's_order": {"agree": 3, "disagree": 0}, "mean_difference": -0.52, "mean_absolute_difference_as_percent_of_the_mean_size": 13.7, "mean_absolute_difference_in_changes_between_members_as_percent_of_their_mean_size": 40.0}, "ωB97M-V against r²SCAN+rVV10": {"on_each_member's_sign": {"agree": 3, "disagree": 0}, "on_each_pair's_order": {"agree": 3, "disagree": 0}, "mean_difference": 0.0567, "mean_absolute_difference_as_percent_of_the_mean_size": 2.4, "mean_absolute_difference_in_changes_between_members_as_percent_of_their_mean_size": 36.9}, "RPBE against r²SCAN+rVV10": {"on_each_member's_sign": {"agree": 3, "disagree": 0}, "on_each_pair's_order": {"agree": 3, "disagree": 0}, "mean_difference": -1.5, "mean_absolute_difference_as_percent_of_the_mean_size": 39.5, "mean_absolute_difference_in_changes_between_members_as_percent_of_their_mean_size": 81.5}}}]}